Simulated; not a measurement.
{"formula": "Ba2Pd4Sn3", "space_group": "Cmce", "property": "relaxed structure and formation energy", "method": {"name": "r²SCAN", "program": "dft", "known_error": "On alloys and other crystals with few anions or none in our tests, it missed measured formation enthalpies by 0.05 eV per atom and volumes by 1.5% on average. Its competing phases and elements may have used any of our builds. Put on one zero, their energies agreed within 0.13 meV per atom in nine of ten, but about one magnetic run in fifty ended in another state."}, "notes": ["A learned potential took the relaxation's first steps, and DFT finished it. No distortion of lower symmetry was looked for, except any that an order of spins or orbitals brings, so the crystal may be unstable against one.", "The values with spin–orbit coupling rest on a further run, with no atom moved. All the others leave it out.", "The hull is built from a list of measured and predicted phases of these elements, in the same method. Most of those were relaxed by a learned potential and then loosely by DFT, which in a few left the potential's cell as it was.", "In our tests the cohesive energies of 22 transition metals missed by 0.4 eV per atom on average, and a compound carries its elements' errors in proportion.", "The states at the Fermi level are averaged over about 0.1 eV.", "A label such as Pd1 counts that element's sites, in the structure's order.", "The formation energy is relative to bcc Ba, fcc Pd (ferromagnetic in r²SCAN, unlike the real metal; the moments lower that metal by about 10 meV per Pd atom) and grey Sn.", "Our list of phases has no other structure of this formula, so none was compared.", "r²SCAN puts grey tin, the reference for Sn, about 0.1 eV per atom too far below white tin, the metal (against the real difference in Mehl et al., arXiv:2010.07168). So a metal's formation energy can be about 0.1 eV too high for each Sn atom, as our fit to measured intermetallics also finds, with a wide scatter. That changes its energy above the hull only where elemental Sn is a competing phase."], "structure": {"cell": {"a": 6.581, "b": 16.892, "c": 7.559}, "sites": [["Ba", "8f", 0, 0.1012, 0.42], ["Pd", "8e", 0.25, 0.4268, 0.25], ["Pd", "8f", 0, 0.1729, 0.0067], ["Sn", "4a", 0, 0, 0], ["Sn", "8e", 0.25, 0.264, 0.25]], "relaxed_in": "r²SCAN", "before_relaxation": {"source": "a calculated one from the Alexandria database", "space_group": "Cmce", "cell": {"a": 6.593, "b": 17.011, "c": 7.684}, "sites": [["Ba", "8f", 0, 0.102, 0.4155], ["Pd", "8e", 0.25, 0.4279, 0.25], ["Pd", "8f", 0, 0.1721, 0.0072], ["Sn", "4a", 0, 0, 0], ["Sn", "8e", 0.25, 0.265, 0.25]]}}, "values": {"formation_energy_eV_per_atom": -0.667, "energy_above_hull_meV_per_atom": 87, "cohesive_energy_eV_per_atom": 4.03, "band_gap_eV": 0.0, "states_at_fermi_level_per_eV_per_atom": 0.55, "unenhanced_sommerfeld_coefficient_mJ_per_K2_per_mol_of_atoms": 1.3, "density_g_per_cm3": 8.35, "volume_Å3_per_atom": 23.34, "magnetic_order": "none", "formation_energy_with_spin_orbit_eV_per_atom": -0.663, "band_gap_with_spin_orbit_eV": 0.0, "states_at_fermi_level_with_spin_orbit_per_eV_per_atom": 0.55, "dimensions_of_bonding": 3, "is_polar": false, "nearest_neighbours_Å": {"Pd–Sn": 2.75, "Ba–Pd": 3.03}, "neighbours": {"Ba": "7 Pd at 3.03 to 3.61 Å, 7 Sn (2 at 3.45, 1 at 3.61 and 4 at 3.76 Å) and 1 Ba at 3.63 Å", "Pd1": "3 Sn (1 at 2.75 and 2 at 2.79 Å), 4 Ba (2 at 3.03 and 2 at 3.61 Å) and 4 Pd (2 at 3.05 and 2 at 3.29 Å)", "Pd2": "5 Sn (2 at 2.76, 2 at 2.91 and 1 at 2.92 Å), 2 Pd at 3.05 Å and 3 Ba (1 at 3.35 and 2 at 3.55 Å)", "Sn1": "6 Pd (4 at 2.79 and 2 at 2.92 Å) and 6 Ba (2 at 3.61 and 4 at 3.76 Å) [icosahedron]", "Sn2": "5 Pd (1 at 2.75, 2 at 2.76 and 2 at 2.91 Å), 2 Sn at 3.29 Å and 4 Ba (2 at 3.45 and 2 at 3.76 Å)"}, "lowest_mixture_of_other_formulas": [{"formula": "BaPd2Sn2", "space_group": "P2_1/m", "share_of_atoms": 0.556, "formation_energy_eV_per_atom": -0.752, "structure_is_from": "OQMD"}, {"formula": "BaPd2Sn", "space_group": "Pmmn", "share_of_atoms": 0.444, "formation_energy_eV_per_atom": -0.755, "structure_is_from": "Alexandria"}], "energy_above_that_mixture_meV_per_atom": 87}, "notes_on_the_results": {"notes": ["No lower state came from starting with parallel or opposed spins."]}, "run_times": {"relaxation_and_ground_state": ["The learned potential PET-MAD, first guess at the structure, which DFT may not use (18 atoms): 16 s on 4 vCPUs (AMD EPYC).", "r²SCAN single point, 2 runs (18 atoms): 31 s (96 k-points, light settings) and 37 s (24 k-points, spin-polarised) on 4 vCPUs (Intel Xeon).", "r²SCAN single point, 9 runs (18 atoms): from 17 s to 41 s (both of those: 96 k-points, spin-polarised, light settings) on 16 vCPUs, summing to 3.8 min.", "r²SCAN relaxation (18 atoms, 96 k-points, 5 steps): 26 s on 16 vCPUs (Intel Xeon).", "r²SCAN single point with band energies (18 atoms, 120 k-points, bands at 110 k-points): 47 s on 16 vCPUs (Intel Xeon).", "r²SCAN single point with density of states (18 atoms, 48 k-points, 384-point k-mesh for the density of states): 30 s on 16 vCPUs (Intel Xeon).", "r²SCAN+SOC single point with density of states (18 atoms, 48 k-points, 384-point k-mesh for the density of states): 40 s on 16 vCPUs (AMD EPYC).", "Together these used 1.7 vCPU-hours."]}}